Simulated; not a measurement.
{"formula": "TiV3N4", "space_group": "Pm-3m", "property": "dilute substitutional solute", "of": {"solute": "Si"}, "method": {"name": "r²SCAN supercell, relaxed in a fixed cell and corrected for its strain", "program": "dft", "known_error": "In pure non-magnetic metals, plain r²SCAN missed 22 measured heats of solution by 0.13 eV on average and up to 0.5, 32 changes of volume by 0.6 Å³ and up to 3.8, with transition metals' the worst, and 18 bindings with a vacancy by 0.07 eV and up to 0.2, and all three heats at saturation were 0.3 to 0.7 eV too high; no compound was checked; no magnet was checked in this functional."}, "notes": ["One atom of Si took the place of one of V or Ti or N in an antiferromagnetic supercell of 96 atoms that repeats every 10.2 Å, and the atoms were relaxed in the fixed cell. Each of four unlike sites was calculated.", "No site between the atoms was calculated. Each relaxation kept its starting symmetry, so a lower form with less would have been missed. Zero-point motion and the entropy of vibrations are left out.", "An element's sites are numbered in the order in which the structure lists them.", "The remaining notes are on the crystal's structure and ground state.", "r²SCAN can give a metal moments that are too large, or that the real one lacks, and can choose the wrong order."], "caution": "The crystal's structure or ground state is in some doubt; see the notes after the results.", "values": {"replaces": "V", "heat_of_solution_from_its_element_eV": -0.01, "chemical_potential_of_the_replaced_atom_for_that_heat_from_its_element_eV": -1.68, "heat_of_solution_at_saturation_eV": 1.32, "change_of_volume_Å3_per_solute_atom": -1.9}, "structure": {"cell": {"a": 4.18}, "sites": [["Ti", "1a", 0, 0, 0], ["V", "3c", 0, 0.5, 0.5], ["N", "1b", 0.5, 0.5, 0.5], ["N", "3d", 0.5, 0, 0]], "relaxed_in": "r²SCAN", "starting_structure": "an ordered model of a disordered alloy, made by putting other elements into a structure from the Materials Project or the Crystallography Open Database and relaxing it with the learned potential PET-OMat"}, "ground_state": {"method": "r²SCAN", "program": "dft", "energy_above_hull_meV_per_atom": 70, "magnetic_order": "antiferromagnetic"}, "notes_on_the_results": {"notes": ["Its heat of solution on V is −0.01 eV, counted from Si (space group Fd-3m). That is for the growth of the host that favours the solute most, with a chemical potential, counted from the element at 0 K, of −1.68 eV for V, in equilibrium with N₂ gas at 1000 K and 1 bar and solid TiN from the Materials Project. It would be 0.15 eV on Ti, 3.93 eV on N1 and 4.63 eV on N2, in the growth that favours each. So those differences aren't site preferences. In a growth in which the host is poorest in V, the Si prefers the site of V to that of Ti by 0.16 eV. In a growth in which the host is poorest in Ti, the Si prefers the site of V to that of Ti by 0.16 eV. In a growth in which the host is poorest in N, the Si prefers the site of V to that of Ti by 0.16 eV. At saturation the heat on V is 1.32 eV, with chemical potentials, counted from the elements at 0 K, of −0.46 eV for Si and −0.81 eV for V, in equilibrium with solid TiN from the Materials Project, solid Si₃N₄ from the Materials Project and solid V₁₀Si₆N (structure by analogy). That heat depends on how stable solid V₁₀Si₆N really is, for which only a predicted structure was used. The higher that is, the less dissolves. The host lies 70 meV per atom above its competing phases, which set the chemical potentials. Its own atoms' are on average that much higher, and one element's may be several times that, which would shift the heats.", "Relaxing moves the nearest atoms: 6 N by 0.16 Å inwards on average. By the cell's stress and the host's bulk modulus, each atom of Si would shrink the crystal by 1.9 Å³, or 21% of a mean atom's volume. The Si itself has next to no moment. The cell has a net moment of 2.00 μB.", "With the Si on N2, a check fails. The crystal itself has a lower form, into which the defect lets it relax. With the atom put back, the supercell of 96 atoms relaxes to 2 meV per atom under the crystal, or 0.20 eV in all. There V has moved furthest, by 0.11 Å, and to within 0.1 Å the space group is P-1. In a metal, so small a gain may come from the sampling of k-points. That bears on no value, but does on any figure above for that site or pair.", "The remaining notes are on the crystal's structure and ground state.", "In its magnetic order, a distortion strains the crystal by up to 0.5%, which is averaged out in the structure that is given."]}, "run_times": {"this_property": ["Choice of a supercell: 2 s on 16 vCPUs (AMD EPYC).", "r²SCAN single point, 7 runs (spin-polarised): from 46 s (16 atoms, 1,080 k-points) to 11 min (96 atoms, 180 k-points) on 16 vCPUs (AMD EPYC), summing to 46 min.", "r²SCAN single point, 4 runs (96 atoms, 180 k-points, spin-polarised): 10 to 11 min each on 32 vCPUs (AMD EPYC), summing to 42 min.", "r²SCAN relaxation in a fixed cell, 8 runs (96 atoms, 3×3×3 k-mesh, spin-polarised): from 4.2 min (7 steps) to 18 min (11 steps) on 16 vCPUs (AMD EPYC), summing to 78 min.", "Together these used 56 vCPU-hours.", "Its runs, timed or not, include those on the perfect crystal, but not any shared ones behind its elements' energies and its competing phases."]}}